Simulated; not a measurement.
{"formula": "Ni3RhIr2", "space_group": "Fddd", "property": "Bader charges", "method": {"name": "r²SCAN, with Bader's analysis of the density", "program": "our DFT code", "known_error": "In our tests on over 100 crystals, our DFT code's and VASP's mean charges of an element differed by 0.01 e in the median, and by about 0.3 e at most, in perchlorates, where our DFT code's match a calculation with all the electrons."}, "notes": ["A Bader charge is not an oxidation state: in a salt it's usually smaller, and in an alloy it also counts how the atoms share the space.", "Our own script averages the atoms' charges, and gives any maximum of the density on a bond between two like atoms of a non-metal or metalloid to those atoms.", "Electrons between the atoms, as in an electride, count as an atom's unless the density has a maximum there.", "The values leave out spin–orbit coupling."], "caution": "The crystal's structure or ground state is in some doubt; see the notes after the results.", "structure": {"origin_choice": 2, "cell": {"a": 5.131, "b": 7.477, "c": 15.393}, "sites": [["Ni", "8a", 0.125, 0.125, 0.125], ["Ni", "16g", 0.125, 0.125, 0.4576], ["Rh", "8b", 0.125, 0.125, 0.625], ["Ir", "16g", 0.125, 0.125, 0.2902]], "relaxed_in": "r²SCAN", "starting_structure": "a calculated one from the Alexandria database"}, "values": {"mean_charges_e": {"Ni": 0.22, "Rh": -0.07, "Ir": -0.29}, "mean_basin_volumes_Å3": {"Ni": 9.8, "Rh": 13.6, "Ir": 15.4}}, "ground_state": {"method": "r²SCAN", "program": "our DFT code", "energy_above_hull_meV_per_atom": 11, "magnetic_order": "ferromagnetic", "kind_of_order_is_decided_in_this_method": false}, "notes_on_the_results": {"notes": ["The remaining notes are on the crystal's structure and ground state.", "The magnetic order is undecided, since the lowest states are too close to rank with confidence. DFT often gives a metal weak moments that the real one lacks, so this one's may not be real."]}, "run_times": {"this_property": ["Our DFT code, r²SCAN single point with Bader charges (12 atoms, 720 k-points, spin-polarised): 2.0 min on 16 vCPUs (AMD EPYC)."]}}